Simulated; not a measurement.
{"step": "AlClI* → AlCl* + I*", "face": "θ-CuAl₂(101)", "about": "Part of a network of reactions for the thermal atomic layer deposition of CuAl2 on itself. The slab was cut from the crystal at rev-vdW-DF2's lattice (a = 6.044, c = 4.870 Å), and is 6.3 Å thick, with its lowest 42% of atoms held and Al and Cu outermost. In rev-vdW-DF2 its surface energy is 20% above that of the lowest face that was tried, (001), at chemical potentials midway between those of the film's equilibria with its two neighbouring solids. In rev-vdW-DF2's tests of this slab with Cl, CO and an adatom, a finer k-mesh than the energies' moved an energy of adsorption by up to 0.03 eV (2.5%), a wider cell (where the site was the same) by 0.01 eV (1.1%), and more held layers by 0.11 eV (10.4%), where the percentages are of those energies' mean size. By rev-vdW-DF2's static energies this ending would take up more Al even at the film's Al-poor limit, so a lone fragment here binds to a face that would probably be partly covered. The film is taken to be this form of the crystal, though it may grow in another, or be amorphous.", "method": "Plane-wave PAW DFT in our DFT code. rev-vdW-DF2 made the structures and vibrations, from starts that learned potentials proposed, and r²SCAN+rVV10, optB88-vdW and RPBE are single points on those structures. optB88-vdW is close kin to rev-vdW-DF2, so their agreement shows little, and RPBE has no dispersion, so it binds large fragments too weakly. A star marks what is adsorbed. Each fragment is alone in its cell on a clean face, where a film that grows is crowded and rough. Energies are electronic, with no zero-point energy unless they say so. The slab is Al48Cu24, with its lowest 30 atoms held, in a cell of 1.41 nm² by 22.5 Å, with a dipole correction. Its k-mesh is 2×2 shifted for structures and 3×3 shifted for energies, which are extrapolated from a Gaussian smearing of 0.2 eV. Each energy had a search for lower electronic states. rev-vdW-DF2's also tested for a magnet, and the other methods have spin only where it found one. Wavenumbers are with the slab held still, so by the reduced mass the stretch of a bond to one of its atoms is too low, by up to about half where that atom is much the lighter. Reactants and products are each at their lowest found, and apart, from runs that aren't among those timed here. Atoms count as bonded within 1.22 times the sum of their covalent radii plus 0.1 Å, and hollows of different stacking aren't told apart.", "search": "The learned potential PET-MAD began 18 scans and 40 guesses with the bonds half made, and refined the lowest, which it also tried at 24 other places. Another learned potential climbed from 32 copies of the lowest tops. DFT tried 4 of the lowest paths, and a lower one may exist. Moves between sites and conformers are taken to be faster than the step. One calculator jumped between all these structures, which is the likely cause of any warning on its trajectory's energy.", "known_errors": ["Against 15 barriers of small molecules on Ru, Rh, Ir and NiAl, derived from measurements (three are those of functionals that match molecular beams, one of them RPBE), the mean absolute error was 0.41 eV (46% of the mean size) in rev-vdW-DF2, 0.50 (55%) in r²SCAN+rVV10, 0.35 (39%) in optB88-vdW and 0.16 (18%) in RPBE. On average rev-vdW-DF2 put the 7 from the gas 0.56 eV (77%) too low, the 5 splittings on the surface 0.29 eV (31%) too low and the 3 recombinations 0.28 eV (22%) too high. In rev-vdW-DF2, 29 differences between them of over 0.2 eV (0.87 on average) were 58% off, and 86% had the right sign. So rev-vdW-DF2 missed our pass mark (0.2 eV and 25%, with differences under 50% off and 85% right in sign). RPBE met it. Trends between faces are barely tested. No measured case had a halogen, a precursor or a large ligand, or was on Mo or a silicide.", "In all 26 whole reactions that were checked against tabulated enthalpies (of metal halides, carbonyls and RuO₄), all four methods put the way from the gaseous precursor to the film too far uphill, by a mean 1.6 to 1.9 eV a molecule (47% to 57% of the mean size). Their spread doesn't show this error, and how it's shared among the steps is unknown.", "A random 162 steps were searched again on PET-MAD alone, about three times as hard and from another seed. In rev-vdW-DF2 its top was over 0.1 eV lower (about 14% of a typical barrier) in 24, and that much higher in 11. Only 10 of the lower ones were converged saddles that lead to the products, and those were at most 0.5 eV lower.", "As a test of the program alone, VASP made r²SCAN+rVV10 single points on the same structures for 1099 steps of smaller fragments without spin. Its barriers differed from our DFT code's by a mean 0.004 eV (0.6% of their mean size), and by at most 0.03."], "outcome": "The top is a saddle that was converged on DFT's forces, with a negative curvature along its mode. DFT relaxations from its two sides gave the structures before and after it. Those could stop at 0.05 eV/Å, so either may be a shelf and no true minimum.", "top_above_the_reactants_eV": {"rev-vdW-DF2": 0.27, "r²SCAN+rVV10": 0.2, "optB88-vdW": 0.29, "RPBE": 0.32, "range": "0.12 eV, 44% of their mean size (0.09 eV without RPBE)"}, "reaction_energy_eV": {"rev-vdW-DF2": -0.21, "r²SCAN+rVV10": -0.3, "optB88-vdW": -0.12, "RPBE": -0.28, "range": "0.18 eV, 79% of their mean size (0.18 eV without RPBE)", "signs": "agree"}, "rates": {"about": "By transition-state theory, at kT/h over the highest in free energy of the top and the two sides, with no tunnelling, diffusion or count of equivalent paths. Where two fragments meet, a constant is per site, and is to be multiplied by both coverages. The adsorbate's atoms vibrate harmonically on a rigid slab, with imaginary modes and those under 50 cm⁻¹ raised to that, which understates the entropy of what is loosely bound.", "°C": [200, 300, 400], "forward": {"rev-vdW-DF2_zero_point_change_to_the_top_eV": -0.01, "rev-vdW-DF2_prefactor_over_the_top_at_300_°C_per_s": "3.8e+12", "log10_rate_constant_per_s": {"rev-vdW-DF2": [9.8, 10.3, 10.6], "r²SCAN+rVV10": [10.6, 11.0, 11.2], "optB88-vdW": [9.6, 10.1, 10.5], "RPBE": [9.3, 9.9, 10.3], "range": [1.3, 1.1, 0.9], "range_without_RPBE": [1.0, 0.9, 0.7]}}, "backward": {"rev-vdW-DF2_zero_point_change_to_the_top_eV": -0.01, "rev-vdW-DF2_prefactor_over_the_top_at_300_°C_per_s": "3.4e+12", "log10_rate_constant_per_s": {"rev-vdW-DF2": [7.5, 8.4, 9.0], "r²SCAN+rVV10": [7.3, 8.2, 8.9], "optB88-vdW": [8.2, 8.9, 9.5], "RPBE": [6.1, 7.3, 8.1], "range": [2.1, 1.6, 1.4], "range_without_RPBE": [0.9, 0.7, 0.6]}}}, "in_rev-vdW-DF2": {"apart": {"AlClI*": "Al to 1 Al and 1 Cu; I to 1 Al", "AlCl*": "Al to 5 Al and 1 Cu", "I*": "I to 1 Al and 1 Cu"}, "along_the_path": {"before": {"eV_against_the_top_on_the_structures_mesh": -0.08, "parting_Al1–I3_Å": 2.76, "bonded": "Al to 2 Al and 1 Cu; I to 1 Al"}, "top": {"eV_against_the_top_on_the_structures_mesh": 0.0, "parting_Al1–I3_Å": 3.31, "bonded": "Al to 2 Al and 1 Cu; I to 1 Al"}, "after": {"eV_against_the_top_on_the_structures_mesh": -0.12, "parting_Al1–I3_Å": 4.45, "bonded": "Al to 2 Al and 1 Cu; I to 1 Al and 1 Cu"}}, "at_the_top": {"bonds_to_the_slab_Å": {"Al1–Cu(s)": [2.31], "Al1–Al(s)": [2.79, 3.1], "I3–Al(s)": [2.62]}, "own_bonds_Å": {"Al1–Cl2": 2.11}, "bader_charge_e": -0.18, "bader_charges_e": {"Al1": 1.27, "Cl2": -0.81, "I3": -0.64}, "work_function_eV": {"clean": 4.6, "with_it": 4.77}, "d_band_centre_of_the_bonded_atoms_when_clean_eV": -3.3, "largest_move_of_a_slab_atom_Å": 0.22, "wavenumbers_cm-1": "49i 24 36 38 71 104 120 167 535", "structure_Å": "Al1 0.00 0.00 1.60; Cl2 0.22 0.75 3.56; I3 1.43 -2.91 2.26; Al(s) 1.06 0.93 -0.81; Cu(s) -1.07 -0.67 -0.34; Al(s) 0.52 -2.49 -0.17"}}, "run_times": ["a search for a fragment's poses with the learned potential PET-MAD (75 atoms): 352 s on 16 vCPUs (AMD EPYC).", "a search for a step's saddles with the learned potential PET-MAD (75 atoms): 988 s on 16 vCPUs (Intel Xeon).", "rev-vdW-DF2 search for a saddle and its ends in our DFT code, with the learned potential PET-MAD choosing the steps, 2 runs (75 atoms): 310 to 528 s each on 16 vCPUs (AMD EPYC).", "rev-vdW-DF2 relaxation of a slab in our DFT code (72 atoms): 53 s on 16 vCPUs (Intel Xeon).", "rev-vdW-DF2 single point on a slab in our DFT code, with a search for lower electronic states, 3 runs (72 to 75 atoms): 18 to 292 s each on 16 vCPUs (AMD EPYC, Intel Xeon).", "r²SCAN+rVV10 single point on a slab in our DFT code, with a search for lower electronic states, 2 runs (72 to 75 atoms): 152 to 232 s each on 16 vCPUs (Intel Xeon).", "optB88-vdW single point on a slab in our DFT code, with a search for lower electronic states, 2 runs (72 to 75 atoms): 28 to 104 s each on 16 vCPUs (AMD EPYC, Intel Xeon).", "RPBE single point on a slab in our DFT code, with a search for lower electronic states, 2 runs (72 to 75 atoms): 21 to 30 s each on 16 vCPUs (AMD EPYC).", "searches for saddles and their ends with a learned potential, and not DFT (75 atoms): 12 s on one shared H100.", "rev-vdW-DF2 force constants of an adsorbate by finite differences in our DFT code (75 atoms): 177 s on 16 vCPUs (AMD EPYC)."]}